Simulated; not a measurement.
{"formula": "CsCr5Se8", "space_group": "C2/m", "property": "effective masses", "method": {"name": "r²SCAN without spin–orbit coupling or phonons, as the bare bands' conductivity masses, averaged over each edge's carriers at 300 K", "program": "The DFT code and BoltzTraP2 26.3.1", "known_error": "We have no test on magnets, whose masses depend strongly on the functional."}, "notes": ["A carrier's mass is the harmonic mean over directions.", "The distance to the next band is the least at one k-point, among the states within 0.1 eV of the edge.", "A density-of-states mass is that of one band with both spins which would hold as many carriers.", "The moments are held in their order, which a real crystal may have lost at 300 K. Another order, even of nearly the same energy, can halve or double a heavy mass.", "Coordinates of k are in the reciprocal axes of the conventional cell.", "The remaining notes are on the crystal's structure and ground state.", "r²SCAN can choose the wrong magnetic order, or give one to a crystal that really has none."], "caution": "Some of these results are doubtful; see the notes after them.", "structure": {"cell": {"a": 19.04, "b": 3.693, "c": 9.236, "beta": 104.82}, "sites": [["Cs", "2a", 0, 0, 0], ["Cr", "2d", 0, 0.5, 0.5], ["Cr", "4i", 0.1596, 0, 0.4812], ["Cr", "4i", 0.2049, 0, 0.8342], ["Se", "4i", 0.0758, 0, 0.6515], ["Se", "4i", 0.2608, 0, 0.3422], ["Se", "4i", 0.3279, 0, 0.0123], ["Se", "4i", 0.4122, 0, 0.6656]], "relaxed_in": "r²SCAN", "starting_structure": "a calculated one from the Materials Project"}, "values": {"electron_mass_mₑ": 1.4, "electron_masses_by_direction_mₑ": {"at 20° from [101]": 0.74, "along b": 1.4, "at 19° from [10−1]": 6.5}, "electron_density_of_states_mass_mₑ": 1.8, "effective_density_of_conduction_states_at_300_K_per_cm3": 5.8e+19, "conduction_bottom_at": "near k = (0.01, 0.39, −0.5)", "distance_to_the_next_conduction_band_of_its_spin_eV": 0.18, "distance_to_the_conduction_bottom_of_the_other_spin_eV": 0.79, "hole_mass_mₑ": 1.6, "hole_masses_by_direction_mₑ": {"at 12° from [10−1]": 0.72, "along b": 2.4, "at 27° from [101]": 10}, "hole_density_of_states_mass_mₑ": 2.3, "effective_density_of_valence_states_at_300_K_per_cm3": 8.6e+19, "valence_top_at": "near k = (0.44, 0, 0.22)", "distance_to_the_next_valence_band_of_its_spin_eV": 0.03, "distance_to_the_valence_top_of_the_other_spin_eV": 0.26}, "ground_state": {"method": "r²SCAN", "program": "dft", "energy_above_hull_meV_per_atom": 0, "magnetic_order": "ferromagnetic", "kind_of_order_is_decided_in_this_method": false}, "notes_on_the_results": {"notes": ["HSE06 puts the valence top at Γ, so the holes' masses may differ from these.", "The gap of these bands, 0.50 eV, is well under HSE06's, 0.90, but HSE06 can overstate the gaps of such compounds, so either may be the nearer.", "The real crystal may be a metal, without these band edges.", "The remaining notes are on the crystal's structure and ground state.", "The magnetic order is undecided, since the lowest states are too close to rank with confidence.", "The gap depends on the order: in r²SCAN and on the same k-points, another state, with opposed spins and no net moment, has a gap that is 0.42 eV wider.", "Without a U, the gap in r²SCAN of a compound with moments on an open d shell can be several times too narrow."]}, "run_times": {"this_property": ["r²SCAN single point with band energies, 7 runs (14 atoms, 150 k-points, spin-polarised): from 18 s (bands at 2 k-points) to 88 s (bands at 289 k-points) on 16 vCPUs (AMD EPYC), summing to 6.6 min.", "BoltzTraP2, band interpolation and Boltzmann transport (14 atoms, 10 bands, 719 irreducible k-points): 38 s on 4 vCPUs (Intel Xeon).", "Together these used 1.8 vCPU-hours."]}}